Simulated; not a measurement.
{"fragment": "SiH2Cl2", "formula": "SiH2Cl2", "face": "ZrSi₂(021)", "about": "Part of a network of reactions for the thermal atomic layer deposition of ZrSi2 on itself. The slab was cut from the crystal at rev-vdW-DF2's lattice (a = 3.698, b = 14.789, c = 3.674 Å), and is 8.9 Å thick, with its lowest 56% of atoms held and Si outermost. In rev-vdW-DF2 it had the lowest surface energy, by only 2.8%, of 36 endings of 9 low-index faces that aren't polar, each in its smallest cell, at chemical potentials midway between those of the film's equilibria with its two neighbouring solids. In rev-vdW-DF2's tests of this slab with Cl, CO and an adatom, a finer k-mesh than the energies' moved an energy of adsorption by up to 0.02 eV (1.3%), a wider cell (where the site was the same) by 0.03 eV (2.3%), and more held layers by 0.10 eV (7.1%), where the percentages are of those energies' mean size. By rev-vdW-DF2's static energies this ending would take up more Si even at the film's Si-poor limit, so a lone fragment here binds to a face that would probably be partly covered.", "method": "Plane-wave PAW DFT. rev-vdW-DF2 made the structures and vibrations, from starts that learned potentials proposed, and r²SCAN+rVV10, optB88-vdW and RPBE are single points on those structures. optB88-vdW is close kin to rev-vdW-DF2, so their agreement shows little, and RPBE has no dispersion, so it binds large fragments too weakly. A star marks what is adsorbed. Each fragment is alone in its cell on a clean face, where a film that grows is crowded and rough. Energies are electronic, with no zero-point energy unless they say so. The slab is Zr18Si36, with its lowest 30 atoms held, in a cell of 0.92 nm² by 25 Å, with a dipole correction. Its k-mesh is 2×2 shifted for structures and 3×3 for energies, which are extrapolated from a Gaussian smearing of 0.2 eV. Each energy had a search for lower electronic states. rev-vdW-DF2's also tested for a magnet, and the other methods have spin only where it found one. Free molecules and solids were relaxed in rev-vdW-DF2 too, in cells and meshes of their own, and each method has one cutoff for them and the slab. Atoms count as bonded within 1.22 times the sum of their covalent radii plus 0.1 Å, and hollows of different stacking aren't told apart. Wavenumbers are with the slab held still, so by the reduced mass the stretch of a bond to one of its atoms is too low, by up to about half where that atom is much the lighter.", "search": "The learned potential PET-MAD relaxed 112 starts, which were made by bringing the free molecule down onto the face, so a form that lies behind a barrier isn't among them. It then tried 64 changes to the lowest. Another learned potential relaxed 144 more starts. DFT relaxed 5 of the proposed structures.", "known_errors": ["Against 9 binding energies of H, O and small molecules on Ru, Rh and Ir, derived from measurements, the mean absolute error was 0.33 eV (29% of the mean size) in rev-vdW-DF2, 0.49 (43%) in r²SCAN+rVV10, 0.33 (29%) in optB88-vdW and 0.29 (25%) in RPBE. In rev-vdW-DF2, all of them were too strong. RPBE's error is mostly that of NH₃ and two alkanes, which it binds too weakly or not at all. In rev-vdW-DF2, 7 differences between them of over 0.2 eV (0.61 on average) were 25% off, and 100% had the right sign. So rev-vdW-DF2 missed our pass mark (0.2 eV and 25%, with differences under 50% off and 85% right in sign). Trends between faces are barely tested. No measured case had a halogen, a precursor or a large ligand, or was on Mo or a compound.", "A random 75 early fragments were searched again, about three times as hard and from another seed. In rev-vdW-DF2 that found a state over 0.1 eV lower (3% of a mean formation energy) in 6 of them, by at most 0.8 eV. The larger ones among them had had about 50 to 65 starts on PET-MAD, where later ones have 112."], "adsorption_energy_eV": {"reaction": "SiH2Cl2(g) → SiH2Cl2*", "rev-vdW-DF2": -0.47, "r²SCAN+rVV10": -0.46, "optB88-vdW": -0.5, "RPBE": 0.2, "range": "0.70 eV, 172% of their mean size (0.04 eV without RPBE)", "signs": "differ, but only by RPBE's"}, "formation_energy_eV": {"reaction": "2 HCl(g) + SiH4(g) → SiH2Cl2* + 2 H2(g)", "rev-vdW-DF2": -2.06, "r²SCAN+rVV10": -2.13, "optB88-vdW": -2.15, "RPBE": -1.22, "range": "0.93 eV, 49% of their mean size (0.09 eV without RPBE)", "signs": "agree"}, "desorption": {"about": "Whole, by detailed balance with an ideal gas, assuming that every collision sticks with no barrier, on 15 sites a nm². It may react sooner. The adsorbate's atoms vibrate harmonically on a rigid slab, with imaginary modes and those under 50 cm⁻¹ raised to that, which understates the entropy of what is loosely bound.", "°C": [200, 300, 400], "rev-vdW-DF2_zero_point_change_on_adsorbing_eV": 0.01, "free_energy_of_adsorption_at_10_Pa_eV": {"rev-vdW-DF2": [0.74, 0.98, 1.21], "r²SCAN+rVV10": [0.74, 0.98, 1.22], "optB88-vdW": [0.7, 0.94, 1.18]}, "log10_rate_constant_per_s": {"rev-vdW-DF2": [11.8, 12.5, 12.9], "r²SCAN+rVV10": [11.8, 12.5, 13.0], "optB88-vdW": [11.4, 12.1, 12.6], "range": [0.4, 0.4, 0.4]}, "unbound_at_this_structure_or_too_weakly_bound_for_a_rate_in": ["RPBE"]}, "in_rev-vdW-DF2": {"bonded": "Si to 1 Zr; H to 1 Zr", "bonds_to_the_slab_Å": {"Si2–Zr(s)": [3.31], "H4–Zr(s)": [2.12]}, "own_bonds_Å": {"Cl1–Si2": 2.06, "Si2–H3": 1.48, "Si2–H4": 1.52, "Si2–Cl5": 2.05}, "bader_charge_e": -0.13, "bader_charges_e": {"Cl1": -0.74, "Si2": 2.69, "H3": -0.64, "H4": -0.69, "Cl5": -0.74}, "work_function_eV": {"clean": 4.95, "with_it": 5.08}, "d_band_centre_of_the_bonded_atoms_when_clean_eV": 1.3, "largest_move_of_a_slab_atom_Å": 0.09, "wavenumbers_cm-1": "21 28 35 56 91 174 191 478 543 598 701 727 947 1960 2207", "poses_and_their_eV_above_it_on_the_structures_mesh": [["Si to 1 Zr; H to 1 Zr", 0.0], ["H to 1 Zr", 0.04], ["H to 1 Zr", 0.06]], "structure_Å": "Cl1 0.00 0.00 3.53; Si2 1.03 -1.19 2.19; H3 2.32 -0.54 1.88; H4 -0.02 -1.34 1.09; Cl5 1.27 -3.05 3.02; Zr(s) 0.15 -1.15 -1.01"}, "run_times": ["a search for a fragment's poses with the learned potential PET-MAD (59 atoms): 397 s on 16 vCPUs (Intel Xeon).", "relaxations with a learned potential, and not DFT (59 atoms): 8 s on one shared H100.", "rev-vdW-DF2 relaxation of a slab, 6 runs (54 to 59 atoms): 18 to 160 s each on 16 vCPUs (AMD EPYC, Intel Xeon).", "rev-vdW-DF2 single point on a slab, with a search for lower electronic states, 4 runs (54 to 59 atoms): 11 to 161 s each on 16 vCPUs (AMD EPYC).", "r²SCAN+rVV10 single point on a slab, with a search for lower electronic states, 2 runs (54 to 59 atoms): 105 to 164 s each on 16 vCPUs (Intel Xeon).", "optB88-vdW single point on a slab, with a search for lower electronic states, 2 runs (54 to 59 atoms): 27 to 50 s each on 16 vCPUs (AMD EPYC, Intel Xeon).", "RPBE single point on a slab, with a search for lower electronic states, 2 runs (54 to 59 atoms): 16 to 60 s each on 16 vCPUs (AMD EPYC, Intel Xeon).", "rev-vdW-DF2 force constants of an adsorbate by finite differences in the DFT code (59 atoms): 195 s on 16 vCPUs (AMD EPYC)."]}